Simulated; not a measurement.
{"formula": "Rb(H2SeO3)(HSeO3)", "space_group": "P2_12_12_1", "property": "a calculation that gave no result", "of": "relaxed structure and ground state", "method": {"name": "r²SCAN", "program": "VASP 6.6.1", "in_general": "The crystal is relaxed with density functional theory in VASP, a plane-wave PAW code, using r²SCAN, a meta-GGA functional, with spin. DFT starts from a learned potential's guess (PET-MAD or PET-OMat) where that lies near the starting structure, and from the starting structure too where the guess goes far. A few collinear magnetic orders are tried wherever a moment survives, and the relaxation keeps the starting symmetry unless such an order lowers it. All this is at 0 K, for perfectly ordered crystals, without zero-point energy, spin–orbit coupling, a Hubbard U or long-range dispersion forces. VASP gives the energies, forces and stresses, and our own optimiser moves the atoms and the cell, with the stress corrected for the finite cutoff."}, "notes": ["Its times may leave out other runs that it had begun."], "structure": {"relaxed_in": null, "starting_structure": "a measured one from the Crystallography Open Database", "before_relaxation": {"space_group": "P2_12_12_1", "cell": {"a": 5.899, "b": 6.243, "c": 17.909}, "sites": [["Rb", "4a", 0.0121, 0.0163, 0.3322], ["H", "4a", 0.0215, 0.252, 0.7205], ["H", "4a", 0.1486, 0.0346, 0.1354], ["H", "4a", 0.232, 0.7093, 0.5114], ["Se", "4a", 0.0191, 0.9187, 0.9914], ["Se", "4a", 0.0337, 0.4536, 0.855], ["O", "4a", 0.027, 0.4393, 0.4147], ["O", "4a", 0.0588, 0.7203, 0.8285], ["O", "4a", 0.1729, 0.3248, 0.7889], ["O", "4a", 0.2067, 0.5674, 0.5417], ["O", "4a", 0.2417, 0.9059, 0.6752], ["O", "4a", 0.2425, 0.0708, 0.9733]]}}, "notes_on_the_results": {"notes": ["The electrons did not reach self-consistency."]}, "run_times": {"this_calculation": ["The learned potential PET-MAD, first guess at the structure, which DFT may not use (48 atoms): 28 s on 4 vCPUs (AMD EPYC).", "VASP, r²SCAN single point, with its SCF unconverged, 2 runs (48 atoms, 9 k-points, spin-polarised, light settings): 3.0 to 3.3 h each on 4 vCPUs (AMD EPYC).", "VASP, check of an input that wasn't run, unfinished: 2 s on 4 vCPUs (AMD EPYC).", "Together these used 25 vCPU-hours."]}}